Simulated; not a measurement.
{"formula": "C38H32F2N2Si2", "space_group": "P-1", "property": "electric field gradients and quadrupole couplings", "method": {"name": "r²SCAN+rVV10", "program": "dft", "known_error": "In our tests on 74 crystals, 83 quadrupole couplings of various elements lay typically 10% from the measured ones, and within 25% four times in five, though small ones can be far off."}, "notes": ["The gradients are for atoms at rest. Vzz is the tensor's principal value of largest size. A coupling is the size of eQVzz/h, for the isotope's tabulated quadrupole moment Q (Stone, IAEA, INDC(NDS)-0833, 2021). A site's number counts its element's sites in the structure's order.", "Our tests had no ²H, and no ¹⁴N in a molecule. Where water or a CH₃, NH₃ or NH₄ group turns, a measured coupling is an average, and can be far smaller.", "The remaining notes are on the crystal's structure and ground state.", "In a crystal of molecules, the gap in r²SCAN+rVV10 was typically 35 to 45% narrower than by G₀W₀ in our tests."], "values": {"sites": {"N": {"Vzz_1e21_V_per_m2": -10.3, "asymmetry": 0.31, "Vzz_axis": "at 61° to its shortest bond (to N)", "isotope": "14N", "quadrupole_coupling_size_MHz": 5.07, "highest_NQR_line_MHz": 4.19}, "H1": {"Vzz_1e21_V_per_m2": 2.85, "asymmetry": 0.06, "isotope": "2H", "quadrupole_coupling_size_MHz": 0.197, "highest_NQR_line_MHz": 0.151}, "H2": {"Vzz_1e21_V_per_m2": 2.83, "asymmetry": 0.06, "isotope": "2H", "quadrupole_coupling_size_MHz": 0.195, "highest_NQR_line_MHz": 0.149}, "H3": {"Vzz_1e21_V_per_m2": 2.84, "asymmetry": 0.04, "isotope": "2H", "quadrupole_coupling_size_MHz": 0.196, "highest_NQR_line_MHz": 0.149}, "H4": {"Vzz_1e21_V_per_m2": 2.9, "asymmetry": 0.06, "isotope": "2H", "quadrupole_coupling_size_MHz": 0.2, "highest_NQR_line_MHz": 0.153}, "H5": {"Vzz_1e21_V_per_m2": 2.88, "asymmetry": 0.05, "isotope": "2H", "quadrupole_coupling_size_MHz": 0.199, "highest_NQR_line_MHz": 0.152}, "H6": {"Vzz_1e21_V_per_m2": 2.78, "asymmetry": 0.04, "isotope": "2H", "quadrupole_coupling_size_MHz": 0.192, "highest_NQR_line_MHz": 0.146}, "H7": {"Vzz_1e21_V_per_m2": 2.86, "asymmetry": 0.06, "isotope": "2H", "quadrupole_coupling_size_MHz": 0.198, "highest_NQR_line_MHz": 0.152}, "H8": {"Vzz_1e21_V_per_m2": 2.78, "asymmetry": 0.04, "isotope": "2H", "quadrupole_coupling_size_MHz": 0.192, "highest_NQR_line_MHz": 0.146}, "H9": {"Vzz_1e21_V_per_m2": 2.86, "asymmetry": 0.06, "isotope": "2H", "quadrupole_coupling_size_MHz": 0.198, "highest_NQR_line_MHz": 0.151}, "H10": {"Vzz_1e21_V_per_m2": 2.76, "asymmetry": 0.04, "isotope": "2H", "quadrupole_coupling_size_MHz": 0.191, "highest_NQR_line_MHz": 0.145}, "H11": {"Vzz_1e21_V_per_m2": 2.83, "asymmetry": 0.07, "isotope": "2H", "quadrupole_coupling_size_MHz": 0.196, "highest_NQR_line_MHz": 0.15}, "H12": {"Vzz_1e21_V_per_m2": 2.84, "asymmetry": 0.07, "isotope": "2H", "quadrupole_coupling_size_MHz": 0.196, "highest_NQR_line_MHz": 0.15}, "H13": {"Vzz_1e21_V_per_m2": 2.86, "asymmetry": 0.06, "isotope": "2H", "quadrupole_coupling_size_MHz": 0.197, "highest_NQR_line_MHz": 0.151}, "H14": {"Vzz_1e21_V_per_m2": 2.88, "asymmetry": 0.05, "isotope": "2H", "quadrupole_coupling_size_MHz": 0.199, "highest_NQR_line_MHz": 0.152}, "H15": {"Vzz_1e21_V_per_m2": 2.87, "asymmetry": 0.06, "isotope": "2H", "quadrupole_coupling_size_MHz": 0.198, "highest_NQR_line_MHz": 0.152}, "H16": {"Vzz_1e21_V_per_m2": 2.87, "asymmetry": 0.07, "isotope": "2H", "quadrupole_coupling_size_MHz": 0.198, "highest_NQR_line_MHz": 0.152}, "Si": {"Vzz_1e21_V_per_m2": 7.0, "asymmetry": 0.04}, "C1": {"Vzz_1e21_V_per_m2": 3.17, "asymmetry": 0.15}, "C2": {"Vzz_1e21_V_per_m2": 3.1, "asymmetry": 0.06}, "C3": {"Vzz_1e21_V_per_m2": 3.05, "asymmetry": 0.2}, "C4": {"Vzz_1e21_V_per_m2": 2.97, "asymmetry": 0.19}, "C5": {"Vzz_1e21_V_per_m2": 3.18, "asymmetry": 0.09}, "C6": {"Vzz_1e21_V_per_m2": -2.39, "asymmetry": 0.62}, "C7": {"Vzz_1e21_V_per_m2": 3.02, "asymmetry": 0.16}, "C8": {"Vzz_1e21_V_per_m2": 3.06, "asymmetry": 0.26}, "C9": {"Vzz_1e21_V_per_m2": 3.44, "asymmetry": 0.19}, "C10": {"Vzz_1e21_V_per_m2": 3.0, "asymmetry": 0.07}, "C11": {"Vzz_1e21_V_per_m2": 3.32, "asymmetry": 0.25}, "C12": {"Vzz_1e21_V_per_m2": 0.75, "asymmetry": 0.53}, "C13": {"Vzz_1e21_V_per_m2": 2.92, "asymmetry": 0.03}, "C14": {"Vzz_1e21_V_per_m2": 3.18, "asymmetry": 0.03}, "C15": {"Vzz_1e21_V_per_m2": 3.16, "asymmetry": 0.29}, "C16": {"Vzz_1e21_V_per_m2": 3.04, "asymmetry": 0.13}, "C17": {"Vzz_1e21_V_per_m2": 3.32, "asymmetry": 0.08}, "C18": {"Vzz_1e21_V_per_m2": 2.99, "asymmetry": 0.17}, "C19": {"Vzz_1e21_V_per_m2": 3.12, "asymmetry": 0.09}, "F": {"Vzz_1e21_V_per_m2": 10.6, "asymmetry": 0.02}}}, "structure": {"cell": {"a": 7.775, "b": 8.803, "c": 11.21, "alpha": 94.01, "beta": 105.1, "gamma": 97.41}, "sites": [["N", "2i", 0.0475, 0.0517, 0.0414], ["H", "2i", 0.0215, 0.5798, 0.2323], ["H", "2i", 0.0204, 0.9516, 0.7423], ["H", "2i", 0.1105, 0.841, 0.1768], ["H", "2i", 0.121, 0.7467, 0.4145], ["H", "2i", 0.1452, 0.4554, 0.6128], ["H", "2i", 0.1353, 0.6836, 0.8374], ["H", "2i", 0.2032, 0.9486, 0.5938], ["H", "2i", 0.3044, 0.7258, 0.9813], ["H", "2i", 0.3289, 0.4526, 0.4658], ["H", "2i", 0.351, 0.6355, 0.8499], ["H", "2i", 0.3321, 0.9973, 0.4119], ["H", "2i", 0.381, 0.5245, 0.1157], ["H", "2i", 0.3499, 0.1534, 0.8962], ["H", "2i", 0.3798, 0.3205, 0.7321], ["H", "2i", 0.461, 0.7551, 0.4219], ["H", "2i", 0.4788, 0.9116, 0.9072], ["Si", "2i", 0.3205, 0.2448, 0.2466], ["C", "2i", -0.0003, 0.2382, 0.8853], ["C", "2i", 0.0169, 0.138, 0.3354], ["C", "2i", 0.0404, 0.7471, 0.4803], ["C", "2i", 0.0505, 0.3835, 0.8549], ["C", "2i", 0.0871, 0.8603, 0.5809], ["C", "2i", 0.0882, 0.1953, 1.0006], ["C", "2i", 0.1089, 0.3654, 0.5356], ["C", "2i", 0.1688, 0.2499, 0.3502], ["C", "2i", 0.1913, 0.4869, 0.9359], ["C", "2i", 0.2122, 0.3643, 0.4513], ["C", "2i", 0.2245, 0.2984, 0.0868], ["C", "2i", 0.2478, 0.6417, 0.8997], ["C", "2i", 0.2757, 0.4424, 0.0514], ["C", "2i", 0.4017, 0.9652, 0.344], ["C", "2i", 0.4173, 0.0619, 0.252], ["C", "2i", 0.4202, 0.1201, 0.8291], ["C", "2i", 0.4372, 0.2146, 0.737], ["C", "2i", 0.4733, 0.8281, 0.3495], ["C", "2i", 0.5073, 0.0164, 0.1654], ["F", "2i", 0.4844, 0.3848, 0.3076]], "relaxed_in": "r²SCAN+rVV10", "starting_structure": "a measured one from the Crystallography Open Database"}, "ground_state": {"method": "r²SCAN+rVV10", "program": "dft", "energy_above_hull_meV_per_atom": 215, "magnetic_order": "none"}, "notes_on_the_results": {"notes": ["By Löwdin's projections, N's p orbital along the axis of Vzz holds 1.54 electrons, and the two across it 1.07 each on average. These counts move charge from anions to cations, so they compare only between sites with like neighbours, and to about 0.03 electron. In our tests such counts followed large changes of a gradient, but not always those of about 10%."]}, "run_times": {"this_property": ["r²SCAN+rVV10 single point with electric field gradients (76 atoms, 60 k-points): 25 s on 16 vCPUs (AMD EPYC).", "r²SCAN+rVV10 single point (76 atoms, 60 k-points): 38 s on 16 vCPUs (AMD EPYC).", "Together these used 17 vCPU-minutes."]}}